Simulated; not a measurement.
{"formula": "K2Ag2ThS4", "space_group": "C2/m", "property": "electric field gradients and quadrupole couplings", "method": {"name": "r²SCAN+rVV10", "program": "dft", "known_error": "In our tests on 74 crystals, 83 quadrupole couplings of various elements lay typically 10% from the measured ones, and within 25% four times in five, though small ones can be far off."}, "notes": ["The gradients are for atoms at rest. Vzz is the tensor's principal value of largest size. A coupling is the size of eQVzz/h, for the isotope's tabulated quadrupole moment Q (Stone, IAEA, INDC(NDS)-0833, 2021). A site's number counts its element's sites in the structure's order.", "Spin–orbit coupling is left out, which can move the gradients at and beside Th. In our tests it moved some heavy elements' by next to nothing, and Bi's in Bi₂Se₃ by over half.", "We haven't compared a gradient at Th with measurement, so the known error doesn't cover it.", "The remaining notes are on the crystal's structure and ground state.", "r²SCAN+rVV10 puts Cu's and Ag's filled d levels too high, so such a compound's gap is typically 0.6 to 1.1 eV too narrow, and can close."], "values": {"sites": {"K": {"Vzz_1e21_V_per_m2": -0.58, "asymmetry": 0.23, "Vzz_axis": "at 49° to its shortest bond (to S)", "isotope": "39K", "quadrupole_coupling_size_MHz": 0.839, "highest_NQR_line_MHz": 0.423}, "Ag": {"Vzz_1e21_V_per_m2": 1.33, "asymmetry": 0.68}, "Th": {"Vzz_1e21_V_per_m2": 18.1, "asymmetry": 0.11, "isotope": "229Th", "quadrupole_coupling_size_MHz": 1359, "highest_NQR_line_MHz": 407}, "S1": {"Vzz_1e21_V_per_m2": -5.7, "asymmetry": 0.79, "isotope": "33S", "quadrupole_coupling_size_MHz": 9.56, "highest_NQR_line_MHz": 5.25}, "S2": {"Vzz_1e21_V_per_m2": 4.41, "asymmetry": 0.22, "isotope": "33S", "quadrupole_coupling_size_MHz": 7.4, "highest_NQR_line_MHz": 3.73}}}, "structure": {"cell": {"a": 14.988, "b": 4.145, "c": 7.647, "beta": 110.86}, "sites": [["K", "4i", 0.1367, 0, 0.5679], ["Ag", "4i", 0.318, 0, 0.0137], ["Th", "2a", 0, 0, 0], ["S", "4i", 0.1972, 0, 0.201], ["S", "4i", 0.489, 0, 0.2426]], "relaxed_in": "r²SCAN+rVV10", "starting_structure": "a calculated one, made by putting other elements into a structure from the Materials Project or the Crystallography Open Database and relaxing it with the learned potential PET-OMat"}, "ground_state": {"method": "r²SCAN+rVV10", "program": "dft", "energy_above_hull_meV_per_atom": 0, "magnetic_order": "none"}, "run_times": {"this_property": ["r²SCAN+rVV10 single point with electric field gradients (9 atoms, 200 k-points): 6 s on 16 vCPUs (AMD EPYC)."]}}